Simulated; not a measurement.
{"formula": "Re", "space_group": "P6_3/mmc", "property": "electric field gradients and quadrupole couplings", "method": {"name": "r²SCAN", "program": "dft", "known_error": "In our tests on 74 crystals, 83 quadrupole couplings of various elements lay typically 10% from the measured ones, and within 25% four times in five, though small ones can be far off."}, "notes": ["Spin–orbit coupling is left out, which can move the gradients at and beside Re. In our tests it moved some heavy elements' by next to nothing, and Bi's in Bi₂Se₃ by over half."], "caution": "The crystal's structure or ground state is in some doubt; see the notes after the results.", "values": {"sites": {"Re": {"Vzz_1e21_V_per_m2": -6.33, "asymmetry": 0.0, "Vzz_axis": "along c", "isotope": "187Re", "quadrupole_coupling_size_MHz": 297, "highest_NQR_line_MHz": 89.1}}}, "structure": {"cell": {"a": 2.758, "c": 4.462}, "sites": [["Re", "2c", "1/3", "2/3", 0.25]], "relaxed_in": "r²SCAN", "starting_structure": "a measured one from the Crystallography Open Database"}, "measured": ["The measured quadrupole coupling of its Re atoms is 255.48 MHz, for ¹⁸⁷Re, at 4.2 K, by nuclear acoustic resonance (quoted by Vianden, in a table of electric field gradients in metals)."], "ground_state": {"method": "r²SCAN", "program": "dft", "energy_above_hull_meV_per_atom": 0, "magnetic_order": "none"}, "notes_on_the_results": {"notes": ["The gradients are for atoms at rest. Vzz is the tensor's principal value of largest size. A coupling is the size of eQVzz/h, for the isotope's tabulated quadrupole moment Q (Stone, IAEA, INDC(NDS)-0833, 2021). The gradients are calculated with harder PAW data than usual.", "By Löwdin's projections, Re's d orbitals hold 5.96 electrons, and dxy + dx²−y² − (dxz + dyz)/2 − dz² is +0.01, with z along the axis of Vzz. These counts move charge from anions to cations, so they compare only between sites with like neighbours, and to about 0.03 electron. A positive imbalance makes Vzz more positive, but uneven p orbitals, which aren't counted, often outweigh it.", "The remaining notes are on the crystal's structure and ground state.", "Learned potentials relaxed some other structures of this formula and put them higher, and DFT didn't calculate them, so one may still be lower."]}, "run_times": {"this_property": ["r²SCAN single point with electric field gradients, 2 runs (2 atoms, 800 eV cutoff): 15 s (16,200 k-points) and 34 s (40,000 k-points) on 4 vCPUs (AMD EPYC).", "r²SCAN single point (2 atoms, 8,640 k-points): 5 s on 4 vCPUs (AMD EPYC).", "Together these used 3.6 vCPU-minutes."]}}